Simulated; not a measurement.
{"formula": "TlLa(CO3)2", "space_group": "C2/c", "property": "spin–orbit splittings at the band edges", "method": {"name": "r²SCAN with spin–orbit coupling", "program": "dft", "known_error": "In our tests on 11 semiconductors with no atom heavier than tellurium, r²SCAN's split-off energies were typically 5% under the measured ones (in Carrier and Wei, arXiv:cond-mat/0403409), while its gaps are usually too narrow, and its spin splittings have had only one test against measurement (Sakano et al., arXiv:1205.3005)."}, "notes": ["The bands, and so the gap, were made self-consistent with spin–orbit coupling, with no atom moved.", "The crystal has an inversion, which with time reversal keeps every level twofold, so no band's spins are split.", "Coordinates of k are in the reciprocal axes of the conventional cell.", "The remaining notes are on the crystal's structure and ground state.", "The gap in r²SCAN is typically 20 to 30% too narrow, by our tests.", "With spin–orbit coupling a gap in r²SCAN is usually too narrow, so it needn't be nearer the real one than the gap without."], "structure": {"cell": {"a": 9.034, "b": 9.838, "c": 7.263, "beta": 112.28}, "sites": [["Tl", "4e", 0, 0.1188, 0.25], ["La", "4e", 0, 0.6073, 0.25], ["C", "8f", 0.2325, 0.385, 0.2644], ["O", "8f", 0.093, 0.3864, 0.1185], ["O", "8f", 0.171, 0.213, 0.7148], ["O", "8f", 0.2338, 0.0146, 0.6134]], "relaxed_in": "r²SCAN", "starting_structure": "a calculated one from the Alexandria database"}, "values": {"r²SCAN_gap_without_the_coupling_eV": 4.88, "r²SCAN_gap_with_the_coupling_eV": 4.6, "valence_top_at": "near k = (0.22, 0.55, 0.1)", "conduction_bottom_at": "zone-boundary point k = (0.5, 0.5, 0)", "valence_spin_splitting_meV": 0, "valence_spin_splitting_coefficient_α_eV_Å": 0, "conduction_spin_splitting_meV": 0, "conduction_spin_splitting_coefficient_α_eV_Å": 0}, "ground_state": {"method": "r²SCAN", "program": "dft", "energy_above_hull_meV_per_atom": 3, "magnetic_order": "none"}, "notes_on_the_results": {"notes": ["Without the coupling, the conduction edge at the zone-boundary point k = (0.5, 0.5, 0) has three levels within 226 meV. With it, the second pair of levels there lies 293 meV higher than the first, and the third 442 meV higher. The closest fit to one threefold level has a split-off energy of 324 meV. That doesn't count as a value, since they may be unrelated f levels of La.", "Without the coupling, the valence edge isn't a threefold level that lies clear of the other bands, so it gets no split-off energy."]}, "run_times": {"this_property": ["r²SCAN+SOC single point with band energies (20 atoms, 36 k-points, with a search for the band edges over many further k-points): 39 s on 16 vCPUs (Intel Xeon)."]}}